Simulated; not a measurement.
{"formula": "Ac4O2S3F2", "space_group": "P-3m1", "property": "spin–orbit splittings at the band edges", "method": {"name": "r²SCAN with spin–orbit coupling", "program": "dft", "known_error": "In our tests on 11 semiconductors with no atom heavier than tellurium, r²SCAN's split-off energies were typically 5% under the measured ones (in Carrier and Wei, arXiv:cond-mat/0403409), while its gaps are usually too narrow, and its spin splittings have had only one test against measurement (Sakano et al., arXiv:1205.3005)."}, "notes": ["The bands, and so the gap, were made self-consistent with spin–orbit coupling, with no atom moved.", "The crystal has an inversion, which with time reversal keeps every level twofold, so no band's spins are split.", "The remaining notes are on the crystal's structure and ground state.", "The gap in r²SCAN is typically 20 to 30% too narrow, by our tests.", "With spin–orbit coupling a gap in r²SCAN is usually too narrow, so it needn't be nearer the real one than the gap without."], "structure": {"cell": {"a": 4.284, "c": 15.135}, "sites": [["Ac", "2d", "1/3", "2/3", 0.1329], ["Ac", "2d", "1/3", "2/3", 0.6034], ["O", "2d", "1/3", "2/3", 0.4403], ["S", "1a", 0, 0, 0], ["S", "2c", 0, 0, 0.266], ["F", "2d", "1/3", "2/3", 0.8665]], "relaxed_in": "r²SCAN", "starting_structure": "a calculated one from the Alexandria database"}, "values": {"r²SCAN_gap_without_the_coupling_eV": 3.31, "r²SCAN_gap_with_the_coupling_eV": 3.21, "valence_top_at": "A", "conduction_bottom_at": "Γ", "valence_spin_splitting_meV": 0, "valence_spin_splitting_coefficient_α_eV_Å": 0, "conduction_spin_splitting_meV": 0, "conduction_spin_splitting_coefficient_α_eV_Å": 0}, "ground_state": {"method": "r²SCAN", "program": "dft", "energy_above_hull_meV_per_atom": 11, "magnetic_order": "none"}, "notes_on_the_results": {"notes": ["Without the coupling, neither edge is a threefold level that lies clear of the other bands, so no split-off energy is given."]}, "run_times": {"this_property": ["r²SCAN+SOC single point with band energies (11 atoms, 54 k-points, with a search for the band edges over many further k-points): 45 s on 16 vCPUs (AMD EPYC)."]}}